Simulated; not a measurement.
{"formula": "Na3LiBe2H8", "space_group": "P-3m1", "property": "spin–orbit splittings at the band edges", "method": {"name": "r²SCAN with spin–orbit coupling", "program": "dft", "known_error": "In our tests on 11 semiconductors with no atom heavier than tellurium, r²SCAN's split-off energies were typically 5% under the measured ones (in Carrier and Wei, arXiv:cond-mat/0403409), while its gaps are usually too narrow, and its spin splittings have had only one test against measurement (Sakano et al., arXiv:1205.3005)."}, "notes": ["The bands, and so the gap, were made self-consistent with spin–orbit coupling, with no atom moved.", "The crystal has an inversion, which with time reversal keeps every level twofold, so no band's spins are split.", "Coordinates of k are in the reciprocal axes of the conventional cell.", "The remaining notes are on the crystal's structure and ground state.", "The gap in r²SCAN is typically 20 to 30% too narrow, by our tests."], "values": {"r²SCAN_gap_without_the_coupling_eV": 5.27, "r²SCAN_gap_with_the_coupling_eV": 5.27, "valence_top_at": "near k = (0.11, 0, 0.04)", "conduction_bottom_at": "M", "valence_spin_splitting_meV": 0, "valence_spin_splitting_coefficient_α_eV_Å": 0, "conduction_spin_splitting_meV": 0, "conduction_spin_splitting_coefficient_α_eV_Å": 0}, "structure": {"cell": {"a": 4.971, "c": 6.362}, "sites": [["Na", "1a", 0, 0, 0], ["Na", "2d", "1/3", "2/3", 0.3287], ["Li", "1b", 0, 0, 0.5], ["Be", "2d", "1/3", "2/3", 0.7705], ["H", "2d", "1/3", "2/3", 0.9899], ["H", "6i", 0.1778, 0.8222, 0.6841]], "relaxed_in": "r²SCAN", "starting_structure": "a calculated one from the Alexandria database"}, "ground_state": {"method": "r²SCAN", "program": "dft", "energy_above_hull_meV_per_atom": 8, "magnetic_order": "none"}, "notes_on_the_results": {"notes": ["Without the coupling, neither edge is a threefold level that lies clear of the other bands, so no split-off energy is given."]}, "run_times": {"this_property": ["r²SCAN+SOC single point with band energies (14 atoms, 100 k-points, with a search for the band edges over many further k-points): 5 s on 16 vCPUs (AMD EPYC)."]}}